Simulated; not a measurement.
{"material": "amorphous Ta₄₀Si₃₉Hf₂₁ oxide", "nominal_atomic_percent": {"Hf": 6.56, "O": 68.75, "Si": 12.19, "Ta": 12.5}, "how_its_cells_were_made": "The learned potential PET-MAD-S 1.6 cooled 6 melts of about 99 atoms (starting temperature 4300 to 4500 K) at 95 to 99 K/ps, with its pressure corrected to DFT's, to 45% of their starting temperature, and then to 300 K in a few ps. VASP, in r²SCAN+rVV10 without spin, then relaxed each glass's atoms and volume at 0 K. Springs kept the hot anions from pairing. So fast a quench leaves more disorder than a real glass has, and the composition may really crystallise or unmix.", "cell": "Number 2 of 6. One cell's values scatter about the glass's.", "atoms_in_the_cell": {"Hf": 6, "O": 66, "Si": 12, "Ta": 12}, "structure": {"method": "A learned potential's quench, last relaxed in r²SCAN+rVV10 by our DFT code.", "cubic_cell_side_angstrom": 11.24, "positions_angstrom": {"Hf": [[10.55, 5.63, 6.71], [6.47, 1.76, 11.06], [7.74, 4.21, 7.83], [0.32, 6.69, 2.02], [9.75, 2.25, 1.57], [10.23, 10.17, 2.77]], "O": [[8.79, 4.42, 5.77], [5.57, 11.1, 7.36], [5.64, 1.4, 9.17], [7.45, 3.44, 9.97], [3.61, 0.25, 5.59], [9.5, 5.85, 3.18], [9.51, 5.85, 10.54], [1.57, 10.44, 8.54], [6.73, 6.1, 0.59], [0.23, 4.35, 5.57], [10.26, 10.94, 9.77], [9.04, 10.09, 1.01], [7.57, 2.73, 3.71], [1.94, 9.37, 5.84], [6.63, 5.48, 6.79], [10.69, 9.15, 7.02], [9.2, 1.58, 8.35], [3.18, 10.2, 1.46], [3.14, 2.45, 1.9], [5.46, 3.14, 0.83], [0.05, 10.64, 4.39], [7.3, 5.85, 9.27], [5.01, 6.47, 2.48], [4.75, 9.91, 3.59], [10.26, 3.38, 3.44], [0.96, 5.16, 3.06], [7.46, 8.49, 10.12], [7.65, 0.08, 9.86], [10.01, 2.13, 10.85], [5.31, 0.26, 0.37], [3.18, 1.21, 8.24], [9.58, 7.05, 5.58], [10.18, 8.08, 2.67], [7.81, 1.53, 1.24], [4.7, 6.08, 5.04], [1.99, 9.08, 10.8], [8.37, 7.82, 7.83], [0.5, 1.83, 1.77], [1.06, 6.76, 6.22], [4.74, 8.74, 6.05], [2.24, 0.45, 3.36], [6.89, 10.46, 2.32], [7.0, 5.49, 3.86], [0.0, 6.8, 8.54], [9.01, 9.32, 4.44], [0.5, 10.18, 1.52], [4.83, 3.97, 3.32], [1.76, 7.98, 2.03], [9.61, 4.64, 8.12], [5.39, 8.51, 0.9], [0.6, 1.65, 9.01], [4.04, 10.3, 9.39], [6.75, 0.1, 4.89], [0.49, 6.48, 0.08], [2.6, 8.17, 8.46], [5.78, 7.63, 8.13], [9.26, 0.72, 3.03], [7.09, 2.41, 7.19], [7.23, 7.92, 5.35], [8.18, 10.52, 7.06], [5.41, 1.41, 2.82], [1.13, 0.91, 6.57], [10.16, 8.36, 10.32], [7.35, 7.76, 2.47], [8.72, 4.06, 1.31], [1.55, 2.76, 3.99]], "Si": [[4.54, 0.37, 8.54], [5.33, 5.44, 3.69], [10.74, 6.86, 10.1], [1.84, 9.36, 1.17], [2.63, 9.49, 9.4], [4.7, 2.77, 2.22], [0.49, 3.96, 4.04], [7.18, 7.44, 8.92], [10.32, 1.3, 9.51], [6.1, 7.22, 1.57], [1.61, 0.79, 8.11], [1.84, 1.85, 2.65]], "Ta": [[5.05, 10.21, 1.68], [7.98, 4.94, 11.04], [7.27, 0.81, 3.2], [8.64, 7.45, 3.79], [7.44, 0.78, 8.03], [8.91, 9.79, 10.5], [8.96, 8.93, 6.4], [8.54, 4.25, 3.98], [5.09, 10.44, 5.36], [1.7, 11.11, 5.1], [5.8, 7.09, 6.27], [1.18, 8.26, 7.18]]}}, "density": {"method": "The volume that VASP's r²SCAN+rVV10 gave after the learned potential's quench.", "known_error": "It was 4% from the measured density (root mean square) in 45 oxide glasses and dense films.", "g_per_cm3": 5.42}, "thermal_conductivity": {"method": "Calculated by the harmonic theory of Allen and Feldman, in r²SCAN+rVV10 without spin, by our plane-wave PAW DFT code. That relaxed the cell's atoms again at its volume, to 0.003 eV/Å, and found its force constants by perturbation theory, at 500 eV and Γ. They were interpolated to 4×4×4 wavevectors, with the long-ranged forces of the Born charges. A mode's diffusivity sums its couplings to the others by the heat flux, and we gave that sum's delta function a Gaussian's standard deviation of 1.3 meV, which is four spacings of the lower half of the modes. The modes have Bose–Einstein statistics, and the structure is frozen at every temperature. Anharmonicity, the long free paths of sound waves, any electrons' heat and a film's interfaces are left out.", "known_error": "It usually reads low, and it failed its check on films. For about 55 bulk oxide glasses at room temperature, it gave a median 0.8 of the measured value, and 0.65 to 1.1 for eight in ten. About a quarter of those were measured as diffusivities, which we multiplied by our own heat capacities. For 19 oxide and nitride films the median was 0.8 too, but that range was 0.5 to 1.6, and it predicted the changes between one laboratory's films no better than assuming none. In–Zn and In–Ga–Zn oxides read 0.45 to 0.75, and no oxide of Hf or Zr could be checked. Other temperatures are nearly unchecked, and the cold values can be much lower still, as Si₃N₄'s was at 100 K.", "at_300_k_w_per_m_k": 0.531, "along_x_y_and_z_at_300_k_w_per_m_k": [0.517, 0.53, 0.547], "by_temperature_w_per_m_k": {"100 K": 0.282, "150 K": 0.372, "200 K": 0.438, "250 K": 0.49, "300 K": 0.531, "400 K": 0.59, "500 K": 0.628, "600 K": 0.652}}, "dielectric_response": {"method": "Perturbation theory in r²SCAN+rVV10 by our DFT code, on a shifted 2×2×2 mesh, with the ions' part from the harmonic modes at Γ. One soft mode can dominate that part in a cell.", "known_error": "These weren't themselves checked against measurements. In 356 oxide cells both constants were a median 2% above those of a method in VASP, whose static constant erred by about 25% against measured oxides. That one was 1.6 to 1.8 times too high for five of nine films with much La or Zr, and only 0.4 to 0.6 of the four highest measured constants, those of Nb₂O₅, SrTa₂O₆, LaLuO₃ and a bismuth borate.", "electronic_dielectric_constant": 3.14, "static_dielectric_constant": 9.09, "mean_born_charges_e": {"Hf": 4.69, "O": -2.06, "Si": 3.62, "Ta": 5.35}}, "run_times": ["r²SCAN+rVV10 relaxation, perturbation theory with a field and Allen–Feldman sums in our DFT code (96 atoms): 531 s on 16 vCPUs (AMD EPYC)."]}